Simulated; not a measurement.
{"formula": "C9H17Cl4N3O5Pt", "space_group": "P-1", "property": "orbital make-up of the electronic states", "method": {"name": "r²SCAN+rVV10, with Löwdin's projections of the states", "program": "our DFT code", "known_error": "In our tests on 61 crystals, our DFT code and VASP agreed within 0.05 eV on a centre and 1 point on a share nine times in ten, but another choice of orbitals often changes a share by 10 to 60% of itself, and typically moves a centre by 0.1 eV, or by 0.3 for an early metal's d and 0.7 for a metal's p."}, "notes": ["Our DFT code projects the states on free atoms' orbitals, made orthogonal by Löwdin's method, and our own script averages over energy, so counts and shares are approximate.", "A shell's centre is the mean energy of the middle 80% of its filled states, over all its element's atoms, and its marks are the means around their 10% and 90% points. Its count includes its share of the bonds, so a formally empty shell has one too.", "What a shell has below the lowest energy that is counted, as in the 2s bands of N, O and F, is left out, so its count can be short.", "Energies are from the valence-band top, and states are counted down to −12 eV. A shell may have gaps between its marks, so its centre is a mean and needn't be a level. Weight in a distant band can pull a mark far out, and the centre too.", "The shares of the highest filled and the lowest empty state are means over any states that are degenerate with them. Those within 0.3 eV can differ, since a flatter band nearby can outweigh that state.", "The rest of the states lies in shells that aren't named, such as most elements' outer s, or in no orbital, as between the atoms. Most metals' empty p shells aren't projected on, so their neighbours' counts and shares take in part of that weight.", "These states are calculated without spin–orbit coupling, which would split Pt 5d.", "The remaining notes are on the crystal's structure and ground state.", "In a crystal of molecules, the gap in r²SCAN+rVV10 was typically 35 to 45% narrower than by G₀W₀ in our tests."], "values": {"filled_shells": {"N 2p": {"electrons_per_atom": 3.2, "centre_eV": -6.14, "lower_mark_eV": -9.1, "upper_mark_eV": -1.5}, "H 1s": {"electrons_per_atom": 0.6, "centre_eV": -5.79, "lower_mark_eV": -9.8, "upper_mark_eV": -2.7}, "Pt 5d": {"electrons_per_atom": 8.0, "centre_eV": -3.35, "lower_mark_eV": -6.0, "upper_mark_eV": -0.4}, "C 2p": {"electrons_per_atom": 2.7, "centre_eV": -4.48, "lower_mark_eV": -8.7, "upper_mark_eV": -1.0}, "O 2p": {"electrons_per_atom": 4.7, "centre_eV": -3.98, "lower_mark_eV": -8.2, "upper_mark_eV": -1.2}, "Cl 3p": {"electrons_per_atom": 5.4, "centre_eV": -1.66, "lower_mark_eV": -4.2, "upper_mark_eV": -0.4}}, "shares_within_0.3_eV_of_the_valence_band_top_percent": {"Cl 3p": 41, "C 2p": 33, "Pt 5d": 16, "O 2p": 4, "N 2p": 4, "the rest": 1}, "shares_within_0.3_eV_of_the_conduction_band_bottom_percent": {"Cl 3p": 27, "Pt 5d": 25, "O 2p": 15, "N 2p": 14, "C 2p": 14, "the rest": 5}, "shares_of_the_highest_filled_state_percent": {"C 2p": 61, "Cl 3p": 29, "Pt 5d": 4, "N 2p": 2, "O 2p": 2, "the rest": 1}, "shares_of_the_lowest_empty_state_percent": {"Cl 3p": 39, "Pt 5d": 37, "N 2p": 8, "C 2p": 7, "O 2p": 1, "H 1s": 1, "the rest": 6}}, "structure": {"cell": {"a": 6.635, "b": 8.024, "c": 16.568, "alpha": 78.74, "beta": 81.72, "gamma": 72.25}, "sites": [["N", "2i", 0.1257, 0.0236, 0.1898], ["N", "2i", 0.2837, 0.1927, 0.2998], ["N", "2i", 0.3187, 0.7167, 0.3998], ["H", "2i", 0.0153, 0.9625, 0.1839], ["H", "2i", 0.0887, 0.2769, 0.0324], ["H", "2i", 0.1055, 0.7872, 0.9637], ["H", "2i", 0.0967, 0.1945, 0.9082], ["H", "2i", 0.1332, 0.2826, 0.8148], ["H", "2i", 0.2015, 0.2339, 0.5754], ["H", "2i", 0.2096, 0.0775, 0.4593], ["H", "2i", 0.249, 0.5367, 0.5458], ["H", "2i", 0.2422, 0.7152, 0.1511], ["H", "2i", 0.3184, 0.0585, 0.32], ["H", "2i", 0.3175, 0.885, 0.009], ["H", "2i", 0.3432, 0.5128, 0.286], ["H", "2i", 0.3995, 0.213, 0.254], ["H", "2i", 0.3805, 0.0627, 0.8425], ["H", "2i", 0.4145, 0.1681, 0.9722], ["H", "2i", 0.4756, 0.6599, 0.0234], ["H", "2i", 0.5073, 0.6793, 0.1704], ["Pt", "2i", 0.0068, 0.2513, 0.237], ["C", "2i", 0.2308, 0.2955, 0.5122], ["C", "2i", 0.2359, 0.2071, 0.4474], ["C", "2i", 0.2592, 0.463, 0.4965], ["C", "2i", 0.2771, 0.2852, 0.3664], ["C", "2i", 0.2976, 0.5378, 0.4149], ["C", "2i", 0.3106, 0.4516, 0.3487], ["C", "2i", 0.32, 0.9438, 0.1665], ["C", "2i", 0.3765, 0.7702, 0.1363], ["C", "2i", 0.4427, 0.788, 0.0434], ["O", "2i", 0.0346, 0.2006, 0.0075], ["O", "2i", 0.1519, 0.1687, 0.8515], ["O", "2i", 0.2835, 0.7956, 0.4587], ["O", "2i", 0.3704, 0.7814, 0.3289], ["O", "2i", 0.4682, 0.017, 0.1693], ["Cl", "2i", 0.1409, 0.9093, 0.6508], ["Cl", "2i", 0.1553, 0.4854, 0.7092], ["Cl", "2i", 0.1623, 0.4119, 0.1253], ["Cl", "2i", 0.2938, 0.6936, 0.8331]], "relaxed_in": "r²SCAN+rVV10", "starting_structure": "a measured one from the Crystallography Open Database"}, "ground_state": {"method": "r²SCAN+rVV10", "program": "our DFT code", "energy_above_hull_meV_per_atom": 252, "magnetic_order": "none"}, "run_times": {"this_property": ["Our DFT code, r²SCAN+rVV10 single point with density of states (78 atoms, 48 k-points, 288-point k-mesh for the density of states): 3.6 min on 16 vCPUs (AMD EPYC)."]}}